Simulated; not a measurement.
{"formula": "Cs3PbNp3S8", "space_group": "R-3m", "property": "Bader charges", "method": {"name": "r²SCAN+rVV10, with Bader's analysis of the density", "program": "our DFT code", "known_error": "In our tests on over 100 crystals, our DFT code's and VASP's mean charges of an element differed by 0.01 e in the median, and by about 0.3 e at most, in perchlorates, where our DFT code's match a calculation with all the electrons."}, "notes": ["Sites are numbered by element in the order of the structure's list, and are given only where an element's atoms differ by 0.05 e or more.", "A Bader charge is not an oxidation state: in a salt it's usually smaller, and in an alloy it also counts how the atoms share the space.", "Our own script averages the atoms' charges, and gives any maximum of the density on a bond between two like atoms of a non-metal or metalloid to those atoms.", "Electrons between the atoms, as in an electride, count as an atom's unless the density has a maximum there.", "The values leave out spin–orbit coupling.", "The remaining notes are on the crystal's structure and ground state.", "A partly filled 5f shell has several states in r²SCAN, and a calculation can end in one that is up to 0.1 eV per atom above the lowest, with another gap and another ranking of the magnetic orders.", "The ground state's moments on neptunium are the spins alone, without the orbital moments that spin–orbit coupling brings. The real moments on neptunium, and their order, may be quite different, or they may vanish.", "r²SCAN puts the filled 5f levels of neptunium too high and the empty ones too low, which can close a gap, and then makes its magnetic order unreliable.", "The ground state's two gaps alone don't show whether spin–orbit coupling has inverted the bands.", "r²SCAN+rVV10 can give a metal moments that are too large, or that the real one lacks, and can choose the wrong order."], "caution": "The crystal's structure or ground state is in some doubt; see the notes after the results.", "structure": {"cell": {"a": 8.255, "c": 23.995}, "sites": [["Cs", "9d", 0.5, 0, 0.5], ["Pb", "3a", 0, 0, 0], ["Np", "9e", 0.5, 0, 0], ["S", "6c", 0, 0, 0.2723], ["S", "18h", 0.1551, 0.8449, 0.6058]], "relaxed_in": "r²SCAN+rVV10", "starting_structure": "a calculated one from the Alexandria database"}, "values": {"mean_charges_e": {"Cs": 0.81, "Pb": 1.02, "Np": 2.0, "S": -1.18}, "charges_of_unlike_sites_e": {"S1": -1.25, "S2": -1.16}, "mean_basin_volumes_Å3": {"Cs": 37.7, "Pb": 24.5, "Np": 20.1, "S": 32.5}}, "ground_state": {"method": "r²SCAN+rVV10", "program": "our DFT code", "energy_above_hull_meV_per_atom": 16, "magnetic_order": "ferromagnetic", "kind_of_order_is_decided_in_this_method": false}, "notes_on_the_results": {"notes": ["The basins leave out 3% of the cell, where the density is under 0.001 electrons per bohr³.", "The remaining notes are on the crystal's structure and ground state.", "The magnetic order is undecided, since the lowest states are too close to rank with confidence.", "The gap depends on the order: in r²SCAN+rVV10 and on the same k-points, another state, with opposed spins and no net moment, has a gap of 0.37 eV."]}, "run_times": {"this_property": ["Our DFT code, r²SCAN+rVV10 single point with Bader charges (15 atoms, 256 k-points, spin-polarised): 92 s on 16 vCPUs (Intel Xeon)."]}}